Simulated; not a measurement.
{"formula": "RbTlPdBr4", "space_group": "Pmmm", "property": "relaxed structure and formation energy", "method": {"name": "r²SCAN+rVV10", "program": "our DFT code"}, "notes": ["A learned potential took the relaxation's first steps, and DFT finished it. No distortion of lower symmetry was looked for, except any that an order of spins or orbitals brings, so the crystal may be unstable against one.", "The values with spin–orbit coupling rest on a further run, with no atom moved. All the others leave it out. In our tests on six compounds, our DFT code and VASP differed by 0.01 eV per atom on average in the coupling's effect on the formation energy.", "The hull is built from a list of measured and predicted phases of these elements, in the same method. Most of those were relaxed by a learned potential and then loosely by DFT, which in a few left the potential's cell as it was.", "In our tests the cohesive energies of 22 transition metals missed by 0.4 eV per atom on average, and a compound carries its elements' errors in proportion.", "Without spin–orbit coupling, which lowers free atoms of Tl, Pb, Bi and Po, the cohesive energy is too high.", "The formation energy is relative to bcc Rb, hcp Tl, fcc Pd (ferromagnetic in r²SCAN+rVV10, unlike the real metal; the moments lower that metal by about 10 meV per Pd atom) and solid Br₂.", "Our list of phases has no other structure of this formula, so none was compared.", "In our tests on compounds of Rh, Ir, Pd, Pt or Au with oxygen or a halogen, the gap in r²SCAN+rVV10 was typically 30 to 50% narrower than HSE06's, which may itself be too wide."], "structure": {"cell": {"a": 4.358, "b": 7.386, "c": 7.533}, "sites": [["Rb", "1a", 0, 0, 0], ["Tl", "1g", 0, 0.5, 0.5], ["Pd", "1d", 0.5, 0, 0.5], ["Br", "4v", 0.5, 0.236, 0.2704]], "relaxed_in": "r²SCAN+rVV10", "before_relaxation": {"source": "a calculated one from the Open Quantum Materials Database", "space_group": "Pmmm", "cell": {"a": 4.445, "b": 7.509, "c": 7.604}, "sites": [["Rb", "1a", 0, 0, 0], ["Tl", "1g", 0, 0.5, 0.5], ["Pd", "1d", 0.5, 0, 0.5], ["Br", "4v", 0.5, 0.2348, 0.2714]]}}, "values": {"formation_energy_eV_per_atom": -1.023, "energy_above_hull_meV_per_atom": 15, "cohesive_energy_eV_per_atom": 2.96, "band_gap_eV": 1.25, "gap_is_direct": false, "least_direct_gap_eV": 1.31, "density_g_per_cm3": 4.9, "volume_Å3_per_atom": 34.64, "magnetic_order": "none", "formation_energy_with_spin_orbit_eV_per_atom": -0.994, "band_gap_with_spin_orbit_eV": 1.16, "least_direct_gap_with_spin_orbit_eV": 1.27, "dimensions_of_bonding": 3, "is_polar": false, "nearest_neighbours_Å": {"Pd–Br": 2.46, "Tl–Br": 3.4, "Rb–Br": 3.45}, "neighbours": {"Rb": "8 Br at 3.45 Å [RbBr₈ cube]", "Tl": "8 Br at 3.40 Å [TlBr₈ cube]", "Pd": "4 Br at 2.46 Å [PdBr₄ square]", "Br": "1 Pd at 2.46 Å, 2 Tl at 3.40 Å and 2 Rb at 3.45 Å"}, "lowest_mixture_of_other_formulas": [{"formula": "RbPdBr3", "space_group": "Pm-3m", "share_of_atoms": 0.714, "formation_energy_eV_per_atom": -1.071, "structure_is_from": "the Materials Project"}, {"formula": "TlBr", "space_group": "Pm-3m", "share_of_atoms": 0.286, "formation_energy_eV_per_atom": -0.954, "structure_is_from": "the Materials Project"}], "energy_above_that_mixture_meV_per_atom": 15}, "notes_on_the_results": {"notes": ["Through its 8 Br, Tl shares faces with 2 Tl, and edges with 4 Pd. Through its 4 Br, Pd shares edges with 4 Tl. That count leaves out Rb.", "No moments survive from a start with parallel spins.", "The band gap is indirect, from a point near k = (0.2, 0.5, 0.5) to the zone-boundary point k = (0, 0.5, 0.5). At their nearest, the two edges' k-points lie 0.29 Å⁻¹ apart. The least direct gap lies at a point near k = (0.17, 0.5, 0.5). Here k is in the reciprocal axes of the conventional cell."], "on_the_method": {"known_error": "On compounds with a large volume per atom in our tests, it missed measured formation enthalpies by 0.06 eV per atom and volumes by 1.7% on average. Its competing phases and elements may have used any of our builds. Put on one zero, their energies agreed within 0.13 meV per atom in nine of ten, but about one magnetic run in fifty ended in another state."}}, "run_times": {"relaxation_and_ground_state": ["The learned potential PET-MAD, first guess at the structure, which DFT may not use (7 atoms): 14 s on 4 vCPUs (AMD EPYC).", "Our DFT code, r²SCAN+rVV10 single point, 2 runs (7 atoms): 9 s (24 k-points) and 12 s (45 k-points, spin-polarised) on 4 vCPUs (Intel Xeon).", "Our DFT code, r²SCAN+rVV10 relaxation (7 atoms, 45 k-points, 6 steps): 16 s on 4 vCPUs (Intel Xeon).", "Our DFT code, r²SCAN+rVV10 relaxation (7 atoms, 160 k-points, 2 steps): 11 s on 16 vCPUs (Intel Xeon).", "Our DFT code, r²SCAN+rVV10 single point with band energies, 3 runs (7 atoms, 54 k-points): from 12 s (bands at 7 k-points) to 18 s (bands at 69 k-points) on 4 vCPUs (Intel Xeon), summing to 45 s.", "Our DFT code, r²SCAN+rVV10+SOC single point with band energies (7 atoms, 24 k-points, bands at 15 k-points): 9 s on 16 vCPUs (Intel Xeon).", "Together these used 12 vCPU-minutes."]}}